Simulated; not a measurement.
{"title": "Electromigration: the electrons' wind on dissolved Re as it jumps into a vacancy of Ta", "method": "Plane-wave PAW DFT, at 570 eV with a Fermi–Dirac smearing of 0.1 eV and no spin–orbit coupling, in a cell of 64 sites at the cold lattice. r²SCAN relaxed this named jump's ends, from shaken starts, and its path, by a nudged elastic band of five images, and searched its start and top for lower electronic states. Other routes through the crystal weren't searched here. On a spline through that band, and with no further relaxation, 11 images (half of them by symmetry) gave self-consistent Hamiltonians on 5×5×5 k-points, which the program projected on s, p and d orbitals on 2×2×2. The highest energy is that of a parabola through the top three. The wind is from our own script, and not from that program. It sets each Hamiltonian into the infinite crystal, solves for the scattered waves at the Fermi level (broadened by 0.06 eV) to all orders, fills them as a current would with one relaxation time for all, and sums their work on the atom and its yielding neighbours. Between images it interpolates the Hamiltonians by a cubic, and takes more points of that wherever the force peaks. PBEsol, RPBE and LAK take the same path, scaled to each one's own volume of the crystal, and start from the same spin state. This is a jump in the bulk, whereas atoms in a thin line mostly move along its boundaries and faces. LAK's energies aren't given.", "our tests": "From cells of 64 sites to ones of 108 or 125, r²SCAN's K changed by 1 to 11% for the own atoms of Al, Cu and Mo, by 9 µΩ·cm (over half of a value near zero) for Rh's, and by 40% for Ni in NiAl. From about 100 sites to twice as many, it changed by 7% for that jump and by 4% for one of Al in CuAl2. Twice as many images changed it by 2% or less for Mn in Cu and Nb in Al3Nb, by 3 and 12 µΩ·cm (17% and nearly all, of values near zero) for Ir in IrAl and Rh in RhSi, and by 6 to 48% for Co in Cu, Rh, Ir, W and Co2Si, whose electronic state seems to switch on the way. A band of 11 images changed it by at most 5% in five crooked jumps, and twice the broadening raised Mo's by 11%. On unrelaxed jumps in PBEsol, a rough second route through the program's own linear response gave the force at the top within about 15% in Cu and Al and 35% in Mo. The single relaxation time is untested, and matters most where electrons and holes nearly cancel.", "lab check": "This method missed its lab check. Against 14 firmly measured effective charges times resistivities, nearly all in noble or simple metals, the main method had the wrong sign in 1 (sodium, whose cold cell distorted), and erred by a factor of 1.7 on average, with a wrong sign counted as tenfold. Against 14 less certain ones it had the wrong sign in 4, and the factor was 3.3. In transition metals its sign was wrong in 3 of 4. Most measurements include the direct force, and laboratories differ severalfold. We found none for Ru, Mo, Rh, Ir, W or a compound.", "host": {"formula": "Ta", "structure": "bcc", "space group": "Im-3m (229)", "a, b and c in r²SCAN, Å": [3.305, 3.305, 3.305]}, "jump": {"sites": "from the Ta site to another", "length, Å": 2.86, "in units of a, b and c": [0.5, 0.5, 0.5]}, "result": {"about": "K is the current's work over the whole jump, divided by the jump's length, the charge e and the current density. It's negative where the atom is pushed along the electrons' flow, towards the anode, and K over the metal's resistivity is the wind's part of this jump's effective charge Z*. The field's direct force isn't in it. An element's measured Z* combines all the jumps that carry it through the crystal, and a solute's also has the flow of vacancies around it.", "the wind's coefficient K, in µΩ·cm, for a current along the jump": {"r²SCAN": 104, "PBEsol": 104, "RPBE": 104, "LAK": 71}, "K with the Fermi level 0.05 eV lower and higher, in r²SCAN": [97, 112], "direction": "As calculated, with the current along the jump, the wind pushes it against the electrons' flow in each method, and their range is 34% of their mean. K's real sign may be the opposite, since this method often had the wrong sign against the few, uncertain measurements in transition metals.", "the size of its mean force at 10 MA/cm², in r²SCAN, eV/µm": 0.1, "the highest energy over the start, with no current, eV": {"r²SCAN": 1.44, "PBEsol": 1.37, "RPBE": 1.27}, "rates": {"about": "The common logarithm of (kT/h) exp(−E/kT), per second, for this jump once the vacancy is there, with the highest energy as E. The prefactor is assumed, so it may be a power of ten or two off. In our tests, larger cells changed such barriers by up to 7%, or by up to about 2.5 powers of ten at 105 °C.", "105 °C": {"r²SCAN": -6.3, "PBEsol": -5.4, "RPBE": -4.0}, "400 °C": {"r²SCAN": 2.4, "PBEsol": 2.9, "RPBE": 3.6}}}, "along the path, in r²SCAN": {"the atom's progress along the jump at each image, Å": [-0.06, 0.21, 0.52, 0.85, 1.16, 1.44, 1.7, 2.0, 2.33, 2.64, 2.92], "energy at each image, eV": [0.0, 0.28, 0.9, 1.36, 1.43, 1.42, 1.43, 1.36, 0.9, 0.28, 0.0], "K in each stretch between images, µΩ·cm": [-34, 26, 93, 167, 243, 257, 173, 94, 26, -33], "its nearest atoms in r²SCAN, Å": {"at the start": ["4 Ta at 2.77", "3 Ta at 2.80", "3 Ta at 3.27", "3 Ta at 3.31"], "at the top": ["3 Ta at 2.72", "1 Ta at 2.78", "2 Ta at 2.79"]}, "the whole defect's resistivity, µΩ·cm per at.%": {"by our script, with Ziman's formula, along the jump": {"at the start": 8.17, "at the middle image": 12.0}, "at the start, as a mean over directions": {"by that formula": 7.92, "by the program's own solver, in r²SCAN": 7.78}}}, "series": ["The electrons' wind on dissolved Re in conductors for wiring", "The electrons' wind on atoms that jump 2.86 Å into a vacancy of Ta"], "structures, in r²SCAN": {"crystal": {"primitive vectors, Å": [[-1.6527, 1.6527, 1.6527], [1.6527, -1.6527, 1.6527], [1.6527, 1.6527, -1.6527]], "atoms, Å": ["Ta 0 0 0"], "supercell, in primitive vectors": [[4, 0, 0], [0, 4, 0], [0, 0, 4]]}, "the jump's two sites, Å": [[0.0, 0.0, 0.0], [1.6527, 1.6527, 1.6527]], "the atom and its nearest at the start, from its first site": ["Re -0.035 -0.035 -0.034", "Ta -1.609 1.608 -1.609", "Ta 1.608 -1.61 -1.609", "Ta -1.61 -1.611 1.608", "Ta -1.636 -1.635 -1.635", "Ta 1.582 -1.654 1.581", "Ta 1.581 1.579 -1.656", "Ta -1.657 1.582 1.58", "Ta 0.113 3.228 0.112", "Ta 0.111 0.114 3.23", "Ta 3.232 0.114 0.113", "Ta -3.344 -0.018 -0.017", "Ta -0.017 -3.344 -0.017", "Ta -0.017 -0.017 -3.345", "Ta 0.002 -3.293 -3.29", "Ta -3.291 -3.293 0.004", "Ta 0.089 3.222 3.223", "Ta -3.293 0.001 -3.292", "Ta 3.223 0.093 3.224", "Ta 3.227 3.225 0.089"], "the atom and its nearest at the top, from its first site": ["Re 1.038 1.041 1.04", "Ta 0.037 3.362 0.036", "Ta 0.035 0.035 3.362", "Ta 3.364 0.04 0.04", "Ta -1.632 1.599 1.6", "Ta 1.6 1.598 -1.631", "Ta 1.599 -1.631 1.6", "Ta 0.033 3.256 3.257", "Ta 3.256 0.034 3.256", "Ta 3.258 3.258 0.035", "Ta 1.524 -1.507 -1.51", "Ta -1.511 1.524 -1.513", "Ta -1.518 -1.516 1.532", "Ta 3.237 3.236 3.234", "Ta 1.65 5.012 1.649", "Ta 1.649 1.65 5.013", "Ta 5.015 1.651 1.651", "Ta -1.623 -1.624 -1.621", "Ta -3.388 -0.012 -0.011", "Ta -0.01 -3.387 -0.008", "Ta -0.01 -0.01 -3.39"]}, "run_times": ["r²SCAN relaxation of the perfect crystal (1 atoms): 8 s on 8 vCPUs (AMD EPYC).", "r²SCAN relaxations and nudged elastic band in the DFT code, in which at least one calculation stopped for want of memory (63 atoms): 5,182 s on 16 vCPUs (Intel Xeon 6975P-C).", "r²SCAN relaxations and nudged elastic band in the DFT code (63 atoms): 164 s on one H100.", "r²SCAN single points along a jump, with their models in local orbitals, in the DFT code (63 atoms): 1,335 s on 16 vCPUs (AMD EPYC).", "PBEsol stresses of the perfect crystal, for its volume, in the DFT code (1 atoms): 8 s on 8 vCPUs (AMD EPYC).", "PBEsol single points along a jump, with their models in local orbitals, in the DFT code (63 atoms): 1,194 s on 16 vCPUs (AMD EPYC).", "RPBE stresses of the perfect crystal, for its volume, in the DFT code (1 atoms): 8 s on 8 vCPUs (AMD EPYC).", "RPBE single points along a jump, with their models in local orbitals, in the DFT code (63 atoms): 1,641 s on 16 vCPUs (Intel Xeon 6975P-C).", "LAK stresses of the perfect crystal, for its volume, in the DFT code (1 atoms): 8 s on 8 vCPUs (AMD EPYC).", "LAK single points along a jump, with their models in local orbitals, in the DFT code (63 atoms): 1,146 s on 16 vCPUs (AMD EPYC).", "r²SCAN residual resistivity in the DFT code (63 atoms): 182 s on 16 vCPUs (AMD EPYC)."]}